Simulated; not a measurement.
{"formula": "SrRhAlSi2", "space_group": "I-4m2", "property": "electric field gradients and quadrupole couplings", "method": {"name": "r²SCAN", "program": "dft", "known_error": "In our tests on 74 crystals, 83 quadrupole couplings of various elements lay typically 10% from the measured ones, and within 25% four times in five, though small ones can be far off."}, "notes": ["The gradients are for atoms at rest. Vzz is the tensor's principal value of largest size. A coupling is the size of eQVzz/h, for the isotope's tabulated quadrupole moment Q (Stone, IAEA, INDC(NDS)-0833, 2021)."], "caution": "Some of these results are doubtful; see the notes after them.", "structure": {"cell": {"a": 4.104, "c": 10.751}, "sites": [["Sr", "2a", 0, 0, 0], ["Rh", "2c", 0, 0.5, 0.25], ["Al", "2d", 0, 0.5, 0.75], ["Si", "4e", 0, 0, 0.3821]], "relaxed_in": "r²SCAN", "starting_structure": "a calculated one from the Alexandria database"}, "values": {"sites": {"Sr": {"Vzz_1e21_V_per_m2": -0.48, "asymmetry": 0.0, "isotope": "87Sr", "quadrupole_coupling_size_MHz": 3.54, "highest_NQR_line_MHz": 0.589}, "Rh": {"Vzz_1e21_V_per_m2": null}, "Al": {"Vzz_1e21_V_per_m2": -0.52, "asymmetry": 0.0, "Vzz_axis": "along c", "isotope": "27Al", "quadrupole_coupling_size_MHz": 1.84, "highest_NQR_line_MHz": 0.551}, "Si": {"Vzz_1e21_V_per_m2": 2.12, "asymmetry": 0.22}}}, "ground_state": {"method": "r²SCAN", "program": "dft", "energy_above_hull_meV_per_atom": 63, "magnetic_order": "none"}, "notes_on_the_results": {"notes": ["In 10²¹ V/m², Vzz comes out as −0.35 (asymmetry 0.00) at Rh. That isn't given as a value, since it changes much with the k-points.", "By Löwdin's projections, Al's p orbital along the axis of Vzz holds 0.74 electrons, and the two across it 0.70 each on average. These counts move charge from anions to cations, so they compare only between sites with like neighbours, and to about 0.03 electron. In our tests an imbalance of under 0.2 electron followed the gradient poorly.", "At Sr and Si, a coarser mesh of k-points may change the gradient by up to a quarter, or by 0.04 × 10²¹ V/m² where it is small."]}, "run_times": {"this_property": ["r²SCAN single point with electric field gradients, 2 runs (5 atoms): 16 s (2,048 k-points) and 27 s (4,608 k-points) on 4 vCPUs (AMD EPYC).", "r²SCAN single point (5 atoms, 972 k-points): 11 s on 4 vCPUs (AMD EPYC).", "Together these used 3.6 vCPU-minutes."]}}